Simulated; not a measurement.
{"stack_from_the_bottom_up": "Mo(001) | 4 atomic planes of TiN(001) | Mo(001)", "subject": "The electrical resistance and the adhesion of a thin crystalline layer between two conductors, as at the floor of a via in a chip's wiring.", "series": ["Conductors on both sides of 4 atomic planes of TiN(001) (what changes is the conductor, and with it the match of the lattices)"], "method": {"structure": "Plane-wave PAW r²SCAN in our DFT code, at 0 K, with a smooth cutoff centred on 510 eV and no spin–orbit coupling. The slab has 44 atoms and 19 Å², with vacuum beyond it and a dipole correction. Its crystals share one plane lattice, at which each bulk was relaxed along the normal. Each lead's outer planes keep that bulk's spacing, and the upper ones move as one block. The rest was relaxed with 42 k-points in the plane and 0.2 eV of Gaussian smearing, without spin.", "search": "The learned potentials PET-MAD-XS and PET-MAD proposed forms, in 360 relaxations and short anneals. Those varied each crystal's translation and twin, and the number of each lead's atoms at its face (by whole formula units), which come from or go to its bulk. 2 of 2 independent searches ended within 0.01 J/m² of PET-MAD's lowest. r²SCAN relaxed 1 form, and the lowest that kept both leads' crystals whole is given. The faces, their terminations and orientation, and the repeat were chosen, and not searched. The interfaces were kept sharp, so mixing and reaction weren't tried.", "resistance": "Landauer transmission at zero bias between two semi-infinite perfect crystals, from plane-wave PAW DFT in our DFT code, in r²SCAN, PBEsol and LAK (the meta-GGA of Lebeda, Aschebrock and Kümmel), all on one structure. The junction's potential comes from a slab of 68 atoms, with about 15 Å or more of each crystal, k-points that span 38 Å or more, a Gaussian smearing of 0.1 eV and no search for lower electronic states. Each crystal's potential comes from a bulk run of its own. The plane waves fade out smoothly around 510 eV in r²SCAN, 480 eV in PBEsol and 570 eV in LAK. The conductance per area, G, is averaged over the electrons' energies at 300 K, with the atoms at rest, and is summed over 244 inequivalent k-points in r²SCAN, on a fixed mesh of 22×22. With G₁ and G₂ the perfect crystals' ballistic conductances, the specific resistance is 1/G − (1/G₁ + 1/G₂)/2, a formula that takes the arriving electrons' directions to be randomised. 1 fΩ m² is 10⁻¹⁵ Ω m².", "adhesion": "The work of adhesion parts two materials. A bare lead is left with a perfect, pure face, for which any atoms come from or go to its bulk, and a film stays on its other side. The stack has the same layers from both ends, so only its upper side was parted. Each half keeps the stack's plane lattice, and was shaken and relaxed by r²SCAN, with no search for reconstructions. The energies are single points with 86 k-points and 0.15 eV of smearing, extrapolated to none, each with a search for lower electronic states, which tries other magnetic orders in r²SCAN only. PBEsol and RPBE use r²SCAN's structures, scaled evenly to their own mean volume of the two leads."}, "checks_and_errors": {"resistance": "This method missed its lab check. On sharp joins of 27 pairs of elemental metals, the main method differed from the resistances measured in cold, mostly sputtered multilayers by a factor of 1.8 on average, with 16 too high, and several off by over threefold. A magnet counted by a quarter of the sum of its two spins' resistances. Without the 4 pairs that mix most in those samples the mean factor was 1.6. Where two pairs' measurements differ by over 75%, it ordered them rightly 83% of the time. Through a layer of h-BN it was many orders of magnitude under the one measurement, whose transferred sheet may not have been in clean contact. We found no usable measurement for a conducting liner, a residue or a compound's join. As a second code, SIESTA with TBtrans repeated 88 of our smaller junctions in PBEsol, on the same structures and by the same formula. Of those, 53 had a liner or residue, and 81 were drawn at random. It gave no result on 2 more. It hadn't finished 2 more. Our DFT code's whole resistance differed from SIESTA's by a median 1.9%, and by at most 17%.", "adhesion": "Works of adhesion missed our lab check, on 12 similar pairs, nearly all with Cu. Clean cells at 0 K differed from the measurements, most of which were made hot, by 99% of their size on average (10 too high).", "our_tests_of_these_stacks": "In 12 stacks, longer leads with refined k-points moved the resistance by under 4%, but by 9% through graphene. In eight, denser k-points moved the work by under 1%. Relaxing 4 Å more of each lead moved the work by up to 3%, and the resistance by up to 4% in six joins and by 5, 9 and 21% through three crystalline films. In 11 such stacks drawn at random, a search of twice the effort from another seed found a form over 0.01 J/m² lower once, by 0.08 J/m². The match matters more: Mo(001) | TiN(001) | Mo(001) had about three times the resistance and twice the adhesion with Mo[100] along TiN[110], atom for atom, as with their cube axes aligned, at 8:9 cells.", "limits": "The film has no vacancies or grain boundaries, and its atoms are at rest, so it lacks a real film's own resistivity, and its resistance needn't rise with its thickness. A real liner is often amorphous, off its formula or oxidised. A small repeat has no widely spaced misfit dislocations, and fixes the crystals' orientation and strain."}, "layers_in_r²SCAN": {"lower Mo": {"crystal": "bcc", "surface_cells": 2, "principal_strains_in_the_plane_percent": [-2.5, -2.5], "strain_along_the_normal_percent": 1.8}, "TiN": {"crystal": "rock salt", "surface_cells": 2, "principal_strains_in_the_plane_percent": [2.6, 2.6], "height_from_its_lowest_atom_to_its_highest_A": 6.34, "mean_and_largest_distance_of_an_atom_from_its_crystal's_site_A": [0.03, 0.07], "least_angle_between_its_closest_rows_of_metal_atoms_and_those_of_the_crystal_below_deg": 0}, "upper Mo": {"crystal": "bcc", "surface_cells": 2, "principal_strains_in_the_plane_percent": [-2.5, -2.5], "strain_along_the_normal_percent": 1.8, "least_angle_between_its_closest_rows_of_metal_atoms_and_those_of_the_crystal_below_deg": 0}, "atoms_added_to_the_lower_and_the_upper_lead's_perfect_face": [0, 0]}, "resistance": {"by_method": {"r²SCAN": {"specific_resistance_fOhm_m2": 5.95, "conductance_per_fOhm_m2": 0.1483, "perfect_crystal's_ballistic_conductance_per_fOhm_m2": 1.27, "percent_of_channels_reflected": 88.3, "change_in_the_resistance_on_every_other_k_point_percent": 0.1}, "PBEsol": {"specific_resistance_fOhm_m2": 5.21, "conductance_per_fOhm_m2": 0.1678, "perfect_crystal's_ballistic_conductance_per_fOhm_m2": 1.33, "percent_of_channels_reflected": 87.4, "change_in_the_resistance_on_every_other_k_point_percent": 0.7}, "LAK": {"specific_resistance_fOhm_m2": 6.72, "conductance_per_fOhm_m2": 0.1327, "perfect_crystal's_ballistic_conductance_per_fOhm_m2": 1.23, "percent_of_channels_reflected": 89.2, "change_in_the_resistance_on_every_other_k_point_percent": 3.1}}, "range_across_methods_as_percent_of_their_mean": 25.4, "what_it_adds_to_a_via_of_10_by_10_nm_in_r²SCAN_ohm": 59.5}, "adhesion": {"TiN | upper Mo": {"work_of_adhesion_J_m2": {"r²SCAN": 4.86, "PBEsol": 5.06, "RPBE": 4.04}, "work_functions_of_the_parted_faces_in_r²SCAN_eV": {"lower half": 2.81, "upper half": 4.13}}}, "with_copper_for_comparison": {"Cu(111) | 4 atomic planes of TiN(001) | Cu(111)": {"specific_resistance_fOhm_m2": {"r²SCAN": 2.28, "PBEsol": 2.24, "LAK": 2.31}, "work_of_adhesion_J_m2": {"r²SCAN": 1.35, "PBEsol": 1.46, "RPBE": 0.74}}}, "bonds_and_charges_in_r²SCAN": {"lower Mo | TiN": {"spacing_of_the_two_first_layers_A": 2.0, "their_ranges_of_heights_A": [0.0, 0.1], "pairs_of_the_two_materials": {"Mo-N": {"shortest_A": 2.05, "within_2.59_A": {"per_nm2": 10.6, "mean_A": 2.05}}, "Mo-Ti": {"shortest_A": 2.92, "within_3.48_A": {"per_nm2": 42.4, "mean_A": 2.92}}}, "atoms_at_the_interface": {"lower Mo": {"Mo": {"atoms": 2, "mean_bader_charge_e": 0.04, "mean_hirshfeld_moment_muB": 0.02}}, "TiN": {"Ti": {"atoms": 2, "mean_bader_charge_e": 1.66, "mean_hirshfeld_moment_muB": 0.0}, "N": {"atoms": 2, "mean_bader_charge_e": -1.78, "mean_hirshfeld_moment_muB": 0.0}}}}, "TiN | upper Mo": {"spacing_of_the_two_first_layers_A": 2.0, "their_ranges_of_heights_A": [0.1, 0.0], "pairs_of_the_two_materials": {"N-Mo": {"shortest_A": 2.05, "within_2.59_A": {"per_nm2": 10.6, "mean_A": 2.05}}, "Ti-Mo": {"shortest_A": 2.92, "within_3.48_A": {"per_nm2": 42.4, "mean_A": 2.92}}}, "atoms_at_the_interface": {"TiN": {"Ti": {"atoms": 2, "mean_bader_charge_e": 1.66, "mean_hirshfeld_moment_muB": 0.0}, "N": {"atoms": 2, "mean_bader_charge_e": -1.78, "mean_hirshfeld_moment_muB": 0.0}}, "upper Mo": {"Mo": {"atoms": 2, "mean_bader_charge_e": 0.04, "mean_hirshfeld_moment_muB": 0.02}}}}, "the leads' deeper relaxed planes": {"lower Mo": {"Mo": {"atoms": 6, "mean_bader_charge_e": 0.0, "mean_hirshfeld_moment_muB": 0.0}}, "upper Mo": {"Mo": {"atoms": 6, "mean_bader_charge_e": 0.0, "mean_hirshfeld_moment_muB": 0.0}}}, "net_bader_charge_e_per_nm2": {"lower Mo": 0.4, "TiN": -0.9, "upper Mo": 0.4}}, "notes": ["r²SCAN found moments of up to 0.5 μB in the stack, 0.5 μB in the lower half and 0.5 μB in the upper half, counting the slab's far faces. The other methods' single points lost them, so those moments may be an artefact of r²SCAN."], "structure": {"about": "The relaxed slab. Its first 6 atoms and its next 6 are perfect crystal, which the lower and the upper lead continue.", "cell_A": [[4.344, 0.0, 0.0], [0.0, 4.344, 0.0], [0.0, 0.0, 43.0]], "atoms_A": [["Mo", 2.172, 0.0, 9.707], ["Mo", 0.0, 2.172, 9.707], ["Mo", 0.0, 0.0, 8.104], ["Mo", 2.172, 2.172, 8.104], ["Mo", 2.172, 0.0, 6.5], ["Mo", 0.0, 2.172, 6.5], ["Mo", 2.172, 2.172, 32.685], ["Mo", 0.0, 0.0, 32.685], ["Mo", 0.0, 2.172, 34.289], ["Mo", 2.172, 0.0, 34.289], ["Mo", 2.172, 2.172, 35.893], ["Mo", 0.0, 0.0, 35.893], ["Mo", 2.172, 0.0, 16.076], ["Mo", 0.0, 2.172, 16.076], ["Mo", 0.0, 0.0, 14.542], ["Mo", 2.172, 2.172, 14.542], ["Mo", 2.172, 0.0, 12.912], ["Mo", 0.0, 2.172, 12.912], ["Mo", 0.0, 0.0, 11.331], ["Mo", 2.172, 2.172, 11.331], ["Ti", 2.172, 2.172, 18.027], ["Ti", 0.0, 0.0, 18.027], ["N", 2.172, 0.0, 18.129], ["N", 0.0, 2.172, 18.129], ["Ti", 2.172, 0.0, 20.117], ["Ti", 0.0, 2.172, 20.117], ["N", 2.172, 2.172, 20.155], ["N", 0.0, 0.0, 20.155], ["Ti", 2.172, 2.172, 22.278], ["Ti", 0.0, 0.0, 22.278], ["N", 2.172, 0.0, 22.239], ["N", 0.0, 2.172, 22.239], ["Ti", 2.172, 0.0, 24.367], ["Ti", 0.0, 2.172, 24.367], ["N", 2.172, 2.172, 24.265], ["N", 0.0, 0.0, 24.265], ["Mo", 2.172, 2.172, 26.318], ["Mo", 0.0, 0.0, 26.318], ["Mo", 0.0, 2.172, 27.852], ["Mo", 2.172, 0.0, 27.852], ["Mo", 2.172, 2.172, 29.482], ["Mo", 0.0, 0.0, 29.482], ["Mo", 0.0, 2.172, 31.062], ["Mo", 2.172, 0.0, 31.062]]}, "run_times": ["r²SCAN relaxation of a bulk crystal, in our DFT code, 2 runs (1 to 2 atoms): 6 to 7 s each on 8 vCPUs (AMD EPYC).", "r²SCAN relaxation of the bulk crystals on their common plane lattice, in our DFT code (1 atoms): 58 s on 8 vCPUs (AMD EPYC).", "search for the stack's forms with the learned potentials PET-MAD-XS and PET-MAD, 2 runs (44 atoms): 212 to 253 s each on 16 vCPUs (AMD EPYC).", "r²SCAN relaxation of the stack, in our DFT code (44 atoms): 165 s on 16 vCPUs (AMD EPYC).", "r²SCAN single point, in our DFT code, 2 runs (30 to 44 atoms): 1,053 to 2,065 s each on 16 vCPUs (AMD EPYC).", "r²SCAN relaxation of one of the parted halves, in our DFT code (30 atoms): 90 s on 16 vCPUs (AMD EPYC).", "PBEsol relaxation of a bulk crystal, in our DFT code (1 atoms): 12 s on 8 vCPUs (AMD EPYC).", "PBEsol single point, in our DFT code, 2 runs (30 to 44 atoms): 13 to 14 s each on one H200.", "RPBE relaxation of a bulk crystal, in our DFT code (1 atoms): 11 s on 8 vCPUs (AMD EPYC).", "RPBE single point, in our DFT code, 2 runs (30 to 44 atoms): 17 to 26 s each on one H200.", "r²SCAN relaxation of one of the parted halves, in our DFT code (14 atoms): 61 s on 8 vCPUs (AMD EPYC).", "r²SCAN single point, in our DFT code (14 atoms): 489 s on 8 vCPUs (AMD EPYC).", "PBEsol single point, in our DFT code (14 atoms): 79 s on 16 vCPUs (AMD EPYC).", "RPBE single point, in our DFT code (14 atoms): 98 s on 16 vCPUs (AMD EPYC).", "r²SCAN transmission in our DFT code (68 atoms): 661 s on 16 vCPUs (AMD EPYC).", "PBEsol transmission in our DFT code (68 atoms): 607 s on 16 vCPUs (AMD EPYC).", "LAK transmission in our DFT code (68 atoms): 843 s on 16 vCPUs (AMD EPYC)."]}